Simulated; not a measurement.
{"formula": "Sc5Ga2Sb2", "space_group": "Cmce", "property": "magnetic ground state among collinear orders", "method": {"name": "r²SCAN", "program": "dft", "known_error": "On metals with no moment on V to Ni or in an f shell in our tests, it told rightly whether a magnet has a net moment or is an antiferromagnet in 4 of 7, gave moments to 7 of 18 that have no magnetic order, and made weak magnets' moments several times too large. Its competing phases and elements may have used any of our builds. Put on one zero, their energies agreed within 0.13 meV per atom in nine of ten, but about one magnetic run in fifty ended in another state."}, "notes": ["The moments are spins alone, and a site's is that within a sphere whose radius is about 0.4 of its atom's shortest bond.", "A label such as Sc1 counts that element's sites, in the structure's order.", "The values with spin–orbit coupling rest on a further run, with no atom moved and the spins started along c. All the others leave it out.", "The polarisation is averaged over about 0.1 eV."], "caution": "Some of these results are doubtful; see the notes after them.", "values": {"magnetic_order": "ferromagnetic", "kind_of_order_is_decided_in_this_method": false, "net_moment_μB_per_formula_unit": 0.92, "magnetisation_T": 0.054, "site_moments_μB": {"Sc1": 0.17, "Sc2": 0.1}, "spin_polarisation_at_fermi_level_percent": 53, "with_spin_orbit": {"sizes_of_spin_moments_μB": {"Sc": 0.12}, "net_spin_moment_μB_per_formula_unit": 0.92}, "without_it_on_the_same_k_points": {"sizes_of_spin_moments_μB": {"Sc": 0.12}, "net_spin_moment_μB_per_formula_unit": 0.92}, "list_of_orders": [{"order": "parallel spins", "energy_meV_per_magnetic_atom": 0}, {"order": "spins opposed in all of the Sc1–Sc1 pairs at 8.11 Å", "energy_meV_per_magnetic_atom": 0.5}, {"order": "no moments", "energy_meV_per_magnetic_atom": 4.3}]}, "structure": {"cell": {"a": 14.41, "b": 7.448, "c": 7.454}, "sites": [["Sc", "4a", 0, 0, 0], ["Sc", "16g", 0.1275, 0.168, 0.3325], ["Ga", "8f", 0, 0.1279, 0.6266], ["Sb", "8d", 0.2058, 0, 0]], "relaxed_in": "r²SCAN", "starting_structure": "a calculated one from the Alexandria database"}, "ground_state": {"method": "r²SCAN", "program": "dft", "energy_above_hull_meV_per_atom": 0}, "notes_on_the_results": {"notes": ["By their coarse meshes of k-points, the list's energies can be several meV off.", "The magnetic order is undecided, since the lowest states are too close to rank with confidence. One of them has opposed spins and no net moment, and the values are for another. DFT often gives a metal weak moments that the real one lacks, so this one's may not be real.", "No state is clearly lower than this one, of those found from nine collinear starts. The list's distances and energies, per Sc, are from rougher runs with fewer k-points, on the structure relaxed from parallel spins. With the full k-points, and relaxed only where that promised a gain, the best other state lies 0.6 meV per Sc higher. One rougher run, whose opposed spins are slight within the atomic spheres, ended 2.7 meV per Sc above parallel spins, and isn't counted among the other states.", "It isn't a half-metal: the minority spin has a gap of 0.18 eV, but the Fermi level lies 0.07 eV above it."]}}